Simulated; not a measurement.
{"material": "TiCr₂ on ZnTe(110)", "family": "metallic compounds on III–V and II–VI semiconductors", "design": {"semiconductor": "ZnTe", "face": "(110)", "contact": "TiCr2"}, "name": "TiCr₂ on ZnTe(110)", "semiconductor": "ZnTe", "semiconductor_face": "(110)", "contact": "TiCr2", "contact_structure": "relaxed from COD 1525361", "contact_space_group": "P6_3/mmc", "spin": "none, so any magnetic order is left out", "terminating_element": null, "segregated_element": null, "method": "Periodic cells of alternating semiconductor and contact, each with two interfaces and its own orientation of the contact, which takes the strain. The learned potential PET-MAD chose each cell's endings and arrangement. Our DFT code then relaxed all but the semiconductor's middle in r²SCAN (PAW, 480 eV). A barrier joins r²SCAN's Fermi level to the bulk's HSE06 band edges through the electrostatic potential in that middle, with spin–orbit coupling in the valence edge. It and the interface energy are means of the cell's two interfaces. The interface energy is against the bulk semiconductor and the strained contact, whose strain energy is the learned potential's, at the chemical potentials given, which are in the middle of any range that is left free, and against the pure element for any added atoms. That with no reservoir has each cell at the potentials that favour it least, of those that the two crystals allow. A relaxation has settled once its forces are under 0.12 eV/Å and the next step promises under 0.03 eV, or once they are under 0.35 eV/Å and two steps have gained under 0.03 eV.", "check_against_measurements": {"summary": "This method failed its comparison with measurements on such contacts. Against 47 published barriers of cleanly laid contacts on III–V crystals, nearly all pure metals and two on an antimony-covered face, it was 0.30 eV off (root mean square), and 0.19 eV too low on average. The difference between two contacts on one crystal was 0.22 eV off, which is worse than the 0.17 eV of predicting none, though the difference between two semiconductors under one metal did beat that. These compounds, the ordered alloys and interface energies are unchecked. So these values are this method's, and aren't known to be a real contact's.", "properties": {}}, "notes": ["with one cell, the barrier is that of the arrangement found, and another search could give a different one", "every interface is clean and at 0 K; the search lets the outer 3 to 4 Å of each crystal mix, which for a reactive metal can take up most or all of the contact, as that may be only 11 Å thick", "the search is short and can miss the lowest arrangement, and the barriers have no image lowering or band bending", "the k-mesh is shifted to leave out the zone's centre, so states at a band's very edge aren't sampled; a negative barrier means that the Fermi level lies in the band, and its size is rough", "VASP supplied the band edges' small steps from the k-mesh to the true extrema, and the spin–orbit shift", "the comparison with measurements above has no II–VI crystal; in a separate one, electron barriers on ZnS, ZnTe and CdTe were nearly 0.4 eV too low"], "electron_barrier_eV": 0.88, "hole_barrier_eV": 1.08, "hse06_band_gap_eV": 1.96, "interface_energy_J_per_m2": 0.77, "interface_energy_with_no_reservoir_J_per_m2": 0.98, "values_are": "means over the cells", "cells_without_a_result": 0, "barrier_standard_error_eV": 0.14, "barrier_standard_error_is": "from the 0.14 eV by which such a contact's cells usually scatter", "chemical_potentials_against_the_elements_eV": {"Zn": -0.57, "Te": -0.57, "Ti": -0.12, "Cr": -0.06}, "cells": [{"contact_face": "(0001)", "contact_strains_percent": [2.8, 0.8], "area_angstrom2": 105.8, "formula": "Cr63Te54Ti40Zn51", "electron_barrier_eV": 0.88, "hole_barrier_eV": 1.08, "interface_energy_J_per_m2": 0.77, "rough_electron_barriers_at_the_semiconductors_upper_and_lower_faces_from_the_field_in_its_middle_eV": [0.79, 0.96], "k_mesh": [4, 2, 1], "largest_force_eV_per_angstrom": 0.094, "relaxation_settled": true, "thickest_mixed_layer_angstrom": 0.3, "contact_atoms": 103, "contact_atoms_over_3.6_angstrom_from_the_semiconductors": 69, "structure_from_the_learned_potential": {"lattice_angstrom": [[-8.647, 0.0, 0.0], [-4.324, -12.229, 0.0], [4.595, 4.0, 41.919]], "species": ["Cr", "Cr", "Cr", "Cr", "Cr", "Cr", "Cr", "Cr", "Cr", "Cr", "Cr", "Cr", "Cr", "Cr", "Cr", "Ti", "Ti", "Ti", "Ti", "Ti", "Cr", "Cr", "Cr", "Zn", "Zn", "Ti", "Ti", "Ti", "Ti", "Ti", "Zn", "Te", "Zn", "Te", "Te", "Te", "Te", "Te", "Te", "Zn", "Zn", "Te", "Zn", "Zn", "Zn", "Te", "Te", "Zn", "Te", "Zn", "Te", "Zn", "Te", "Te", "Zn", "Zn", "Te", "Te", "Zn", "Zn", "Te", "Te", "Te", "Te", "Zn", "Zn", "Zn", "Zn", "Te", "Te", "Te", "Te", "Zn", "Zn", "Zn", "Zn", "Te", "Te", "Te", "Te", "Zn", "Zn", "Zn", "Zn", "Te", "Te", "Te", "Te", "Zn", "Zn", "Zn", "Zn", "Te", "Te", "Te", "Te", "Zn", "Zn", "Zn", "Zn", "Te", "Te", "Te", "Te", "Zn", "Zn", "Zn", "Zn", "Te", "Zn", "Zn", "Te", "Zn", "Te", "Zn", "Te", "Zn", "Zn", "Zn", "Zn", "Te", "Te", "Te", "Te", "Te", "Zn", "Zn", "Te", "Te", "Te", "Te", "Zn", "Te", "Ti", "Ti", "Ti", "Ti", "Ti", "Cr", "Cr", "Cr", "Cr", "Cr", "Ti", "Ti", "Ti", "Ti", "Ti", "Cr", "Cr", "Cr", "Cr", "Cr", "Cr", "Cr", "Cr", "Cr", "Cr", "Cr", "Cr", "Cr", "Cr", "Cr", "Ti", "Ti", "Ti", "Ti", "Ti", "Cr", "Cr", "Cr", "Cr", "Cr", "Ti", "Ti", "Ti", "Ti", "Ti", "Cr", "Cr", "Cr", "Cr", "Cr", "Cr", "Cr", "Cr", "Cr", "Cr", "Cr", "Cr", "Cr", "Cr", "Cr", "Ti", "Ti", "Ti", "Ti", "Ti", "Cr", "Cr", "Cr", "Cr", "Cr", "Ti", "Ti", "Ti", "Ti", "Ti"], "cartesian_positions_angstrom": [[-7.262, -5.58, -17.994], [-7.267, -3.201, -17.984], [-2.99, -3.116, -17.977], [-2.974, -5.652, -17.973], [-0.855, -1.929, -17.952], [-7.292, -0.726, -17.934], [-9.493, -6.855, -17.949], [-11.618, -10.548, -17.906], [-5.203, -9.267, -17.912], [-2.986, -8.058, -17.917], [-7.304, -8.078, -17.912], [-2.991, -0.722, -17.907], [-9.496, -11.758, -17.888], [-5.133, -4.383, -17.914], [-7.317, -10.483, -17.842], [-9.458, -4.404, -16.718], [-5.153, -6.775, -16.577], [-5.122, -11.689, -16.551], [-5.181, -1.999, -16.564], [-9.495, -9.307, -16.483], [-3.691, -9.354, -16.044], [-7.984, -6.614, -16.064], [-8.059, -2.227, -16.062], [-3.564, -4.398, -15.853], [-8.018, -11.664, -15.766], [-2.255, -1.938, -15.698], [-10.837, -6.831, -15.671], [-10.942, -11.868, -15.64], [-6.524, -9.152, -15.548], [-6.75, -4.405, -15.557], [-9.814, -4.175, -14.263], [-8.858, -0.739, -14.104], [-10.816, -9.55, -14.052], [-4.456, -7.725, -14.03], [-4.511, -1.276, -13.985], [-8.656, -7.894, -13.912], [-6.502, -4.577, -12.257], [-6.556, -10.475, -12.007], [-2.1, -4.674, -11.856], [-4.372, -6.065, -11.815], [-8.546, -6.157, -11.731], [-10.841, -10.652, -11.699], [-8.59, -12.053, -11.677], [-4.482, -11.972, -11.6], [-6.48, -3.117, -9.937], [-8.636, -1.559, -9.751], [-4.322, -1.576, -9.744], [-6.492, -9.188, -9.723], [-4.36, -7.607, -9.692], [-2.14, -3.062, -9.709], [-8.622, -7.641, -9.612], [-10.821, -9.069, -9.594], [-6.489, -4.528, -7.647], [-6.478, -10.725, -7.582], [-4.318, -0.027, -7.56], [-8.642, -0.029, -7.556], [-2.169, -4.585, -7.562], [-10.809, -10.721, -7.551], [-4.353, -6.082, -7.526], [-8.628, -6.064, -7.503], [-8.647, -7.643, -5.405], [-4.324, -7.643, -5.405], [-4.324, -1.529, -5.405], [-8.647, -1.529, -5.405], [-6.486, -3.057, -5.405], [-2.162, -3.057, -5.405], [-6.486, -9.172, -5.405], [-10.809, -9.172, -5.405], [-6.486, -4.586, -3.243], [-2.162, -4.586, -3.243], [-6.486, -10.701, -3.243], [-10.809, -10.701, -3.243], [-8.647, -12.229, -3.243], [-4.324, -12.229, -3.243], [-4.324, -6.115, -3.243], [-8.647, -6.115, -3.243], [-4.324, -1.529, -1.081], [-8.647, -1.529, -1.081], [-4.324, -7.643, -1.081], [-8.647, -7.643, -1.081], [-6.486, -9.172, -1.081], [-10.809, -9.172, -1.081], [-2.162, -3.057, -1.081], [-6.486, -3.057, -1.081], [-6.486, -10.701, 1.081], [-10.809, -10.701, 1.081], [-2.162, -4.586, 1.081], [-6.486, -4.586, 1.081], [-4.324, -6.115, 1.081], [-8.647, -6.115, 1.081], [-4.324, -12.229, 1.081], [-8.647, -12.229, 1.081], [-4.324, -7.643, 3.243], [-8.647, -7.643, 3.243], [-8.647, -1.529, 3.243], [-4.324, -1.529, 3.243], [-2.162, -3.057, 3.243], [-6.486, -3.057, 3.243], [-10.809, -9.172, 3.243], [-6.486, -9.172, 3.243], [-2.162, -4.586, 5.405], [-6.486, -4.586, 5.405], [-10.809, -10.701, 5.405], [-6.486, -10.701, 5.405], [-4.324, -12.229, 5.405], [-8.647, -12.229, 5.405], [-8.647, -6.115, 5.405], [-4.324, -6.115, 5.405], [-8.652, -1.575, 7.476], [-2.169, -3.021, 7.477], [-6.491, -3.025, 7.484], [-4.326, -1.567, 7.518], [-10.821, -9.219, 7.595], [-8.653, -7.66, 7.614], [-6.459, -9.175, 7.612], [-4.316, -7.583, 7.714], [-8.648, -5.854, 9.482], [-8.538, -0.01, 9.523], [-4.347, -0.076, 9.651], [-4.366, -5.752, 9.662], [-10.763, -10.79, 9.692], [-6.448, -10.898, 9.716], [-2.134, -4.317, 9.76], [-6.563, -4.3, 9.78], [-8.545, -1.197, 12.074], [-1.952, -3.127, 12.255], [-7.883, -3.804, 12.238], [-4.358, -1.413, 12.27], [-8.499, -6.457, 12.281], [-8.841, -9.454, 12.338], [-3.986, -9.241, 12.361], [-6.315, -10.516, 12.352], [-4.25, -5.895, 12.491], [-6.264, -7.686, 13.928], [-2.072, -0.521, 14.002], [-1.931, -5.331, 14.006], [-6.244, -2.73, 14.032], [-10.695, -10.179, 14.137], [-3.454, -2.97, 14.289], [-3.443, -7.665, 14.361], [-7.675, -5.137, 14.37], [-7.707, -10.295, 14.45], [-7.772, -0.371, 14.475], [-9.164, -2.884, 14.792], [-9.214, -7.759, 14.843], [-4.933, -10.223, 14.873], [-4.866, -0.363, 14.935], [-4.888, -5.225, 15.027], [-7.033, -8.941, 16.269], [-4.902, -7.725, 16.275], [-2.678, -4.075, 16.27], [-0.581, -0.427, 16.266], [-7.013, -6.529, 16.276], [-2.7, -1.638, 16.277], [-9.19, -5.287, 16.266], [-7.013, -4.018, 16.297], [-4.884, -2.81, 16.315], [-7.017, -1.608, 16.309], [-2.687, -6.478, 16.311], [-11.37, -8.943, 16.329], [-7.03, -11.463, 16.327], [-9.226, -10.167, 16.343], [-11.362, -11.358, 16.353], [-9.189, -2.848, 17.723], [-4.87, -0.388, 17.784], [-4.891, -10.173, 17.756], [-9.192, -7.718, 17.747], [-4.872, -5.276, 17.797], [-7.768, -5.288, 18.2], [-3.433, -2.832, 18.206], [-7.77, -0.389, 18.218], [-7.768, -10.162, 18.215], [-3.449, -7.72, 18.214], [-6.327, -2.839, 18.666], [-1.995, -0.397, 18.666], [-10.654, -10.158, 18.682], [-6.333, -7.724, 18.667], [-1.996, -5.276, 18.669], [-8.503, -1.643, 20.127], [-8.498, -11.407, 20.131], [-4.187, -8.963, 20.136], [-8.509, -6.523, 20.146], [-4.18, -4.094, 20.151], [-1.972, -2.841, 20.134], [-6.304, -0.388, 20.13], [-6.3, -10.162, 20.135], [-10.63, -7.711, 20.144], [-6.306, -5.285, 20.152], [-8.505, -4.039, 20.134], [-4.171, -1.599, 20.133], [-4.179, -11.367, 20.134], [-8.507, -8.904, 20.14], [-4.179, -6.482, 20.154], [-6.328, -2.853, 21.584], [-1.99, -0.388, 21.594], [-10.656, -10.15, 21.572], [-6.33, -7.721, 21.607], [-2.012, -5.285, 21.617], [-7.772, -5.283, 22.087], [-3.446, -2.854, 22.054], [-7.759, -0.387, 22.058], [-7.771, -10.153, 22.049], [-3.442, -7.719, 22.102], [-9.191, -2.837, 22.508], [-4.879, -0.387, 22.446], [-4.865, -10.165, 22.509], [-9.211, -7.709, 22.531], [-4.878, -5.302, 22.559]]}, "structure_relaxed_in_r2scan": {"lattice_angstrom": [[-8.647, 0.0, 0.0], [-4.324, -12.229, 0.0], [4.591, 3.994, 41.948]], "species": ["Cr", "Cr", "Cr", "Cr", "Cr", "Cr", "Cr", "Cr", "Cr", "Cr", "Cr", "Cr", "Cr", "Cr", "Cr", "Ti", "Ti", "Ti", "Ti", "Ti", "Cr", "Cr", "Cr", "Zn", "Zn", "Ti", "Ti", "Ti", "Ti", "Ti", "Zn", "Te", "Zn", "Te", "Te", "Te", "Te", "Te", "Te", "Zn", "Zn", "Te", "Zn", "Zn", "Zn", "Te", "Te", "Zn", "Te", "Zn", "Te", "Zn", "Te", "Te", "Zn", "Zn", "Te", "Te", "Zn", "Zn", "Te", "Te", "Te", "Te", "Zn", "Zn", "Zn", "Zn", "Te", "Te", "Te", "Te", "Zn", "Zn", "Zn", "Zn", "Te", "Te", "Te", "Te", "Zn", "Zn", "Zn", "Zn", "Te", "Te", "Te", "Te", "Zn", "Zn", "Zn", "Zn", "Te", "Te", "Te", "Te", "Zn", "Zn", "Zn", "Zn", "Te", "Te", "Te", "Te", "Zn", "Zn", "Zn", "Zn", "Te", "Zn", "Zn", "Te", "Zn", "Te", "Zn", "Te", "Zn", "Zn", "Zn", "Zn", "Te", "Te", "Te", "Te", "Te", "Zn", "Zn", "Te", "Te", "Te", "Te", "Zn", "Te", "Ti", "Ti", "Ti", "Ti", "Ti", "Cr", "Cr", "Cr", "Cr", "Cr", "Ti", "Ti", "Ti", "Ti", "Ti", "Cr", "Cr", "Cr", "Cr", "Cr", "Cr", "Cr", "Cr", "Cr", "Cr", "Cr", "Cr", "Cr", "Cr", "Cr", "Ti", "Ti", "Ti", "Ti", "Ti", "Cr", "Cr", "Cr", "Cr", "Cr", "Ti", "Ti", "Ti", "Ti", "Ti", "Cr", "Cr", "Cr", "Cr", "Cr", "Cr", "Cr", "Cr", "Cr", "Cr", "Cr", "Cr", "Cr", "Cr", "Cr", "Ti", "Ti", "Ti", "Ti", "Ti", "Cr", "Cr", "Cr", "Cr", "Cr", "Ti", "Ti", "Ti", "Ti", "Ti"], "cartesian_positions_angstrom": [[-7.246, -5.581, -18.015], [-7.26, -3.181, -18.006], [-2.999, -3.124, -17.997], [-2.98, -5.634, -17.992], [-0.853, -1.918, -17.982], [-7.289, -0.726, -17.992], [-9.477, -6.85, -17.948], [-11.612, -10.552, -17.956], [-5.192, -9.273, -17.926], [-2.992, -8.042, -17.946], [-7.302, -8.079, -17.939], [-2.996, -0.721, -17.941], [-9.492, -11.75, -17.914], [-5.14, -4.378, -17.911], [-7.325, -10.48, -17.85], [-9.492, -4.386, -16.73], [-5.147, -6.789, -16.633], [-5.101, -11.695, -16.621], [-5.187, -1.99, -16.622], [-9.512, -9.264, -16.513], [-3.648, -9.255, -16.121], [-8.032, -6.601, -16.124], [-8.121, -2.21, -16.128], [-3.568, -4.399, -15.87], [-8.034, -11.671, -15.781], [-2.255, -1.955, -15.779], [-10.833, -6.8, -15.715], [-10.922, -11.871, -15.734], [-6.518, -9.12, -15.617], [-6.78, -4.387, -15.602], [-9.794, -4.204, -14.294], [-8.829, -0.682, -14.163], [-10.832, -9.582, -14.093], [-4.464, -7.694, -14.067], [-4.505, -1.275, -14.01], [-8.662, -7.894, -13.947], [-6.504, -4.567, -12.262], [-6.558, -10.492, -12.004], [-2.101, -4.654, -11.864], [-4.368, -6.063, -11.844], [-8.555, -6.132, -11.724], [-10.836, -10.651, -11.704], [-8.596, -12.069, -11.71], [-4.472, -11.97, -11.632], [-6.481, -3.12, -9.964], [-8.634, -1.556, -9.756], [-4.32, -1.579, -9.745], [-6.488, -9.212, -9.738], [-4.364, -7.606, -9.7], [-2.136, -3.068, -9.723], [-8.611, -7.646, -9.612], [-10.822, -9.061, -9.626], [-6.487, -4.523, -7.64], [-6.477, -10.731, -7.566], [-4.325, -0.024, -7.581], [-8.636, -0.024, -7.576], [-2.17, -4.583, -7.552], [-10.808, -10.708, -7.548], [-4.356, -6.081, -7.549], [-8.625, -6.056, -7.52], [-8.647, -7.643, -5.405], [-4.324, -7.643, -5.405], [-4.324, -1.529, -5.405], [-8.647, -1.529, -5.405], [-6.486, -3.057, -5.405], [-2.162, -3.057, -5.405], [-6.486, -9.172, -5.405], [-10.809, -9.172, -5.405], [-6.486, -4.586, -3.243], [-2.162, -4.586, -3.243], [-6.486, -10.701, -3.243], [-10.809, -10.701, -3.243], [-8.647, -12.229, -3.243], [-4.324, -12.229, -3.243], [-4.324, -6.115, -3.243], [-8.647, -6.115, -3.243], [-4.324, -1.529, -1.081], [-8.647, -1.529, -1.081], [-4.324, -7.643, -1.081], [-8.647, -7.643, -1.081], [-6.486, -9.172, -1.081], [-10.809, -9.172, -1.081], [-2.162, -3.057, -1.081], [-6.486, -3.057, -1.081], [-6.486, -10.701, 1.081], [-10.809, -10.701, 1.081], [-2.162, -4.586, 1.081], [-6.486, -4.586, 1.081], [-4.324, -6.115, 1.081], [-8.647, -6.115, 1.081], [-4.324, -12.229, 1.081], [-8.647, -12.229, 1.081], [-4.324, -7.643, 3.243], [-8.647, -7.643, 3.243], [-8.647, -1.529, 3.243], [-4.324, -1.529, 3.243], [-2.162, -3.057, 3.243], [-6.486, -3.057, 3.243], [-10.809, -9.172, 3.243], [-6.486, -9.172, 3.243], [-2.162, -4.586, 5.405], [-6.486, -4.586, 5.405], [-10.809, -10.701, 5.405], [-6.486, -10.701, 5.405], [-4.324, -12.229, 5.405], [-8.647, -12.229, 5.405], [-8.647, -6.115, 5.405], [-4.324, -6.115, 5.405], [-8.65, -1.56, 7.478], [-2.166, -3.01, 7.48], [-6.503, -3.02, 7.484], [-4.333, -1.566, 7.513], [-10.824, -9.241, 7.628], [-8.659, -7.669, 7.608], [-6.444, -9.166, 7.63], [-4.3, -7.576, 7.719], [-8.69, -5.87, 9.488], [-8.543, -0.034, 9.575], [-4.338, -0.047, 9.639], [-4.338, -5.727, 9.678], [-10.771, -10.788, 9.728], [-6.438, -10.885, 9.702], [-2.131, -4.287, 9.751], [-6.577, -4.356, 9.73], [-8.527, -1.2, 12.128], [-1.916, -3.098, 12.295], [-7.752, -3.823, 12.207], [-4.341, -1.354, 12.317], [-8.645, -6.39, 12.321], [-8.783, -9.397, 12.356], [-4.058, -9.138, 12.395], [-6.291, -10.608, 12.367], [-4.251, -5.72, 12.563], [-6.324, -7.685, 13.998], [-2.075, -0.545, 14.056], [-1.96, -5.312, 14.088], [-6.232, -2.72, 14.045], [-10.714, -10.14, 14.129], [-3.462, -2.993, 14.283], [-3.483, -7.619, 14.432], [-7.704, -5.118, 14.393], [-7.706, -10.306, 14.463], [-7.802, -0.404, 14.58], [-9.187, -2.896, 14.87], [-9.217, -7.755, 14.881], [-4.95, -10.206, 14.889], [-4.848, -0.383, 14.982], [-4.88, -5.236, 15.091], [-7.05, -8.94, 16.291], [-4.91, -7.737, 16.278], [-2.671, -4.106, 16.325], [-0.589, -0.432, 16.282], [-7.024, -6.54, 16.288], [-2.716, -1.654, 16.298], [-9.186, -5.3, 16.287], [-7.003, -4.031, 16.299], [-4.879, -2.819, 16.317], [-7.021, -1.617, 16.31], [-2.69, -6.478, 16.35], [-11.374, -8.943, 16.324], [-7.027, -11.461, 16.336], [-9.227, -10.182, 16.323], [-11.361, -11.353, 16.339], [-9.2, -2.864, 17.749], [-4.878, -0.4, 17.785], [-4.899, -10.178, 17.756], [-9.2, -7.735, 17.757], [-4.874, -5.284, 17.808], [-7.757, -5.301, 18.205], [-3.43, -2.853, 18.222], [-7.771, -0.395, 18.22], [-7.77, -10.173, 18.214], [-3.446, -7.737, 18.225], [-6.322, -2.849, 18.698], [-1.998, -0.407, 18.688], [-10.651, -10.171, 18.698], [-6.324, -7.731, 18.688], [-1.988, -5.293, 18.705], [-8.498, -1.652, 20.135], [-8.493, -11.422, 20.138], [-4.178, -8.972, 20.14], [-8.502, -6.532, 20.155], [-4.171, -4.098, 20.164], [-1.971, -2.846, 20.141], [-6.308, -0.396, 20.137], [-6.3, -10.18, 20.138], [-10.63, -7.725, 20.154], [-6.301, -5.293, 20.16], [-8.495, -4.054, 20.146], [-4.169, -1.607, 20.142], [-4.175, -11.378, 20.136], [-8.501, -8.922, 20.142], [-4.174, -6.495, 20.166], [-6.329, -2.857, 21.595], [-1.987, -0.398, 21.579], [-10.658, -10.165, 21.576], [-6.32, -7.73, 21.596], [-2.006, -5.293, 21.624], [-7.768, -5.3, 22.092], [-3.44, -2.856, 22.068], [-7.77, -0.398, 22.065], [-7.767, -10.165, 22.044], [-3.436, -7.721, 22.118], [-9.203, -2.844, 22.515], [-4.891, -0.397, 22.46], [-4.874, -10.171, 22.509], [-9.216, -7.714, 22.532], [-4.88, -5.308, 22.56]]}}], "notes_on_the_results": {"notes": ["the search could add or remove atoms at the chemical potentials given, as if from a reservoir, and the interface energy includes what that gained; had the two crystals been their only source, with pure elements left over, the same cells would give 0.98 J/m², or less if those elements reacted in turn", "the calculated gap is 0.2 to 0.4 eV narrower than the measured one"]}, "run_times": ["structure search with the learned potential PET-MAD (208 atoms): 1,473 s on 16 vCPUs (Intel Xeon).", "r²SCAN relaxation in our DFT code (208 atoms): 453 s on 60 vCPUs (AMD EPYC).", "r²SCAN single point in our DFT code (208 atoms): 737 s on 60 vCPUs (AMD EPYC)."]}